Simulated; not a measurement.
{"formula": "CsKAsP2", "space_group": "Fmmm", "property": "effective masses", "method": {"name": "r²SCAN+rVV10 without spin–orbit coupling or phonons, as the bare bands' conductivity masses, averaged over each edge's carriers at 300 K", "program": "The DFT code and BoltzTraP2 26.3.1", "known_error": "In our tests against HSE06 with spin–orbit coupling, r²SCAN's mean masses were 8% off for the electrons of 12 semiconductors and 13% off for the holes of nine, which were mostly too light."}, "notes": ["A carrier's mass is the harmonic mean over directions.", "The distance to the next band is the least at one k-point, among the states within 0.1 eV of the edge.", "Coordinates of k are in the reciprocal axes of the conventional cell."], "caution": "The crystal's structure or ground state is in some doubt; see the notes after the results.", "structure": {"cell": {"a": 9.805, "b": 9.778, "c": 13.019}, "sites": [["Cs", "8h", 0, 0.2064, 0], ["K", "8f", 0.25, 0.25, 0.25], ["As", "8i", 0, 0, 0.3244], ["P", "16n", 0.197, 0, 0.4177]], "relaxed_in": "r²SCAN+rVV10", "starting_structure": "a calculated one from the Open Quantum Materials Database"}, "values": {"electron_mass_mₑ": 0.43, "electron_masses_by_direction_mₑ": {"along c": 0.26, "along a": 0.4, "along b": 1.5}, "electron_density_of_states_mass_mₑ": 0.51, "effective_density_of_conduction_states_at_300_K_per_cm3": 9e+18, "conduction_bottom_at": "zone-boundary point k = (0, 1, 0)", "distance_to_the_next_conduction_band_eV": 0.35, "hole_mass_mₑ": 1.0, "hole_masses_by_direction_mₑ": {"along b": 0.56, "along a": 1.3, "along c": 2.8}, "hole_density_of_states_mass_mₑ": 1.2, "effective_density_of_valence_states_at_300_K_per_cm3": 3.3e+19, "valence_top_at": "zone-boundary point k = (0, 1, 0)", "distance_to_the_next_valence_band_eV": 0.77}, "ground_state": {"method": "r²SCAN+rVV10", "program": "dft", "energy_above_hull_meV_per_atom": 6, "magnetic_order": "none"}, "notes_on_the_results": {"notes": ["The remaining notes are on the crystal's structure and ground state.", "At its size, the gap in r²SCAN+rVV10 is typically 20 to 40% too narrow, by our tests, and can be under half the real one."]}, "run_times": {"this_property": ["r²SCAN+rVV10 single point with band energies, 6 runs (10 atoms, 75 k-points): from 12 s (bands at 215 k-points) to 42 s (bands at 320 k-points) on 16 vCPUs (Intel Xeon), summing to 2.0 min.", "BoltzTraP2, band interpolation and Boltzmann transport (10 atoms, 4 bands, 553 irreducible k-points): 29 s on 4 vCPUs (AMD EPYC).", "Together these used 34 vCPU-minutes."]}}